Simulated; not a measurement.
{"film": "amorphous In–Ga oxide (In:Ga = 3:1)", "defect": "one added H", "method": "Plane-wave PAW DFT in VASP 6.6.1, with the potentials In_d, Ga_d_GW, Zn, O and H, at 450 eV, in a periodic amorphous cell of about 72 metal atoms, made self-consistent at the one k-point (¼, ¼, ¼). Each run begins with a rough one in PBEsol, which in a charged cell gives a BRMIX warning, as it starts from neutral atoms. Every run is a single point at a structure that r²SCAN relaxed in our DFT code, in a cell that a learned potential had quenched. A defect's structure is a minimum from a search about one site. It needn't be the lowest there, nor its charge the stable one. The cell has one defect for about 100 O, and a uniform background cancels any charge. Its O are matched to the perfect film's by the least movement, which also names any vacant site, and a distance from the defect is from the nearest of that site and its H. r²SCAN and LAK are meta-GGAs, and HSE06 is a screened hybrid. A shift is a core electron's binding energy, as XPS sees it, less its element's mean in the perfect cell. An initial-state shift has no hole, and is that of the depth of r²SCAN's 1s level, for the metals too. A shift with the hole comes from the cost in total energy of taking an electron from one atom's O 1s, In 3d, Ga 2p or Zn 2p shell and out of the cell, while the valence electrons relax, without spin, and the atoms and the other core electrons are held. That cost less the 1s level's depth is set against its mean over eight O, or two atoms of that metal, drawn at random from the perfect cell, and the difference is added to the initial-state shift. A defect's cell is aligned with the perfect one on the levels of the half of the atoms that lie furthest from the defect. The atoms described are any hydroxyl's O, the nearest metal to any H on metal and, where electrons are trapped, the nearby metal or pair of metals whose spheres gain most s electrons in r²SCAN. Beside an H, those must also match the metals that hold the electrons in our DFT code. If that leaves no O or no metal, the most changed one is added, which is that within 4 Å whose 1s level the defect moves most, up or down. In, Ga and Zn count as bonded to O within 2.65, 2.35 and 2.5 Å, and to H within 2.45, 2.2 and 2.25, and H to O within 1.3.", "film's_making": "The film is modelled by 8 cubic, periodic and stoichiometric cells of 180 atoms, with no surface and no hydrogen of their own. A learned potential cooled each from a melt, at 10 K/ps from 1,900 to 700 K, at no pressure. r²SCAN relaxed the cells to zero pressure, though a cube keeps a shear stress of about 1 GPa, and aged them: it put a vacancy (neutral, and +2) or a proton at each O, or a hydride beside each metal atom, relaxed, undid that and relaxed again, and kept any form that was over 0.04 eV lower with no O–O or metal–metal bond. A wider search can still find lower ones. A sputtered or ALD film isn't made so, and its structure may differ.", "known_errors": "An initial-state shift can have the wrong sign beside a defect: in our first 450 or so defects, r²SCAN's hole added 0.4 to 1.0 eV at a hydroxyl, and took 0.3 to 1.0 eV from a metal with trapped electrons, 0.2 ± 0.1 from a hydride's metal and 0.1 ± 0.2 from an O beside a vacancy. Beside a charged defect that was alone, with no free carriers, the shifts would be roughly 0.2 eV higher for each positive charge and lower for each negative one, which can be 100% of them, and that isn't added. The few drawn atoms leave the zero of the shifts with a hole unsure by about 0.04 eV, or 8% of a shift of 0.5 eV. In five defects' cells, a cutoff of 600 eV or four k-points moved r²SCAN's shifts by at most 0.01 eV, or 2% of their mean size. Between gases, such shifts were within about 5% of those of PySCF with all electrons, though each metal had only two or three gases. No larger cell was tried, and no second code has repeated a film.", "lab_check": "Against hydroxyls' measured O 1s shifts in eight crystalline hydroxides and oxyhydroxides, r²SCAN's were 14% (0.16 eV) off on average, mostly too small, which passes our bar of 25%. LAK's and HSE06's were 12% off. In amorphous InGaZnO₄, ZnGa₂O₄ and ZnAl₂O₄, seven separations of O 1s from a metal's line, less the same in that metal's own oxide, were 92% (0.23 eV) off in r²SCAN, which misses that bar, though the sources themselves scatter by 0.1 to 0.3 eV. The shifts of metal–metal bonds in GaSe and InSe had the right sign and were 33% too small, but are too few for a test. No shift at a vacancy or a hydride was checked.", "series": "XPS shifts: added H atoms in amorphous In–Ga oxide (In:Ga = 3:1)", "cell": {"name": "cell 5, site 174", "atoms_with_no_defect": "In54 Ga18 O108", "side_Å": 13.21, "film's_density_g/cm³": 6.51}, "charge": "−1", "hydrogen_is": "H on metal", "atoms_within_4_Å_of_the_defect_or_described_below,_by_their_numbers_in_this_cell,_xyz_in_Å": "H 180: 0.00 0.00 0.00; Ga 65: -0.02 -1.34 0.88; O 119: -0.76 2.15 0.51; O 72: 1.38 -2.14 -0.15; O 128: -1.30 -0.70 2.20; O 174: -1.28 -2.36 -0.31; O 96: 1.41 -0.81 2.33; Ga 61: -2.43 -1.16 -1.09; In 9: -2.20 1.09 1.59; In 43: 2.39 -0.80 -1.67; O 129: -1.71 -0.35 -2.53; O 105: 1.36 0.57 -2.85; Ga 63: 0.62 2.78 1.56; O 99: -3.33 0.14 -0.07; Ga 60: 2.97 -0.02 1.62; O 86: 3.38 0.15 -0.12; O 91: 1.13 -2.05 -2.92; O 98: 1.07 1.83 3.09; In 5: 0.37 -3.52 -1.57; In 31: 0.08 0.11 3.89; O 126: 1.91 3.45 0.44; In 27: -0.13 -0.69 -3.92; O 94: -0.74 -3.29 2.13", "about_this_form": ["This form came from a search for H on metal, which usually isn't the lowest at this charge: in r²SCAN a hydroxyl beside a metal–metal bond is often lower."], "atoms": [{"line": "O 1s of atom 94", "is": "the most changed O within 4 Å", "neighbours_(and_how_many_O_each_metal_has)": "In at 2.09 Å (5 O), In at 2.15 Å (6 O), In at 2.15 Å (6 O)", "from_the_defect_Å": 3.99, "in_the_perfect_film": "Ga at 1.94 Å (5 O), In at 2.13 Å (5 O), In at 2.20 Å (6 O), In at 2.22 Å (6 O)", "moved_from_there_Å": 0.03, "initial-state_shift_in_r²SCAN_eV": -0.36, "of_which_the_change_from_the_perfect_film_eV": -0.7, "shift_with_the_hole_eV": {"r²SCAN": -0.48, "LAK": -0.52, "HSE06": -0.51}}, {"line": "Ga 2p of atom 65", "is": "the nearest metal to an H on metal", "neighbours": "O at 1.91, 1.94, 2.01 and 2.11 Å; H at 1.60 Å; nearest metal Ga at 3.11 Å", "from_the_defect_Å": 1.6, "in_the_perfect_film": "O at 1.87, 1.87, 1.94, 1.99 and 2.07 Å; nearest metal In at 3.20 Å", "moved_from_there_Å": 0.49, "initial-state_shift_in_r²SCAN_eV": -0.4, "of_which_the_change_from_the_perfect_film_eV": -0.61, "shift_with_the_hole_eV": {"r²SCAN": -0.56, "LAK": -0.56, "HSE06": -0.59}}], "other_atoms_within_4_Å": {"columns": "the atom (and its neighbours), its distance from the defect in Å, its initial-state shift in r²SCAN, and the change in that from the perfect film, in eV", "rows": ["O 119 (In2Ga) 2.34 -0.08 -0.13", "O 72 (In3Ga) 2.55 -0.32 -0.32", "O 128 (In3Ga) 2.64 -0.18 -0.21", "O 174 (In2Ga2) 2.70 -0.10 -0.21", "O 96 (In2Ga2) 2.84 0.22 -0.17", "Ga 61 (4 O) 2.90 -0.10 -0.07", "In 9 (5 O, was 6 O) 2.92 -0.01 0.00", "In 43 (6 O) 3.02 -0.16 0.00", "O 129 (In2Ga) 3.07 -0.30 -0.05", "O 105 (In3) 3.21 -0.44 0.00", "Ga 63 (4 O) 3.24 -0.13 -0.01", "O 99 (InGa2) 3.34 0.43 0.00", "Ga 60 (4 O) 3.38 -0.01 -0.08", "O 86 (In2Ga) 3.39 -0.53 0.03", "O 91 (In3Ga) 3.74 -0.13 -0.06", "O 98 (In2Ga) 3.75 -0.09 0.00", "In 5 (7 O) 3.88 -0.44 -0.12", "In 31 (7 O) 3.89 0.13 -0.01", "O 126 (In2Ga) 3.97 0.03 0.03", "In 27 (6 O) 3.98 -0.45 -0.03"]}, "initial-state_shifts_in_r²SCAN_of_the_cell's_108_O": {"mean_change_from_the_perfect_film_of_the_13_within_4_Å_eV": -0.14, "greatest_eV": {"here": 0.98, "at_the_same_sites_in_the_perfect_film": 0.95}, "number_over_+0.8_eV": {"here": 1, "at_the_same_sites_in_the_perfect_film": 1}}, "rough_addition_to_the_shifts_beside_the_defect_if_it_were_alone,_with_no_background_or_free_carriers,_as_a_point_charge_in_the_film's_calculated_static_permittivity_eV": -0.17, "mean_seconds_for_one_hole_on_16_vCPUs,_with_the_last_two_starting_from_r²SCAN's_orbitals": {"the start in PBEsol": 250, "r²SCAN": 378, "LAK": 640, "HSE06": 2312}, "run_times": ["r²SCAN ground state, with core levels and field gradients, in VASP, 2 runs (180 to 181 atoms): 562 to 747 s each on 16 vCPUs (AMD EPYC, Intel Xeon).", "single points with a core hole in r²SCAN, then LAK, then HSE06, in VASP, 2 runs (181 atoms): 3,268 to 3,898 s each on 16 vCPUs (AMD EPYC, Intel Xeon).", "LAK ground state, with core levels and field gradients, in VASP (181 atoms): 1,005 s on 16 vCPUs (AMD EPYC).", "HSE06 ground state, with core levels and field gradients, in VASP (181 atoms): 2,746 s on 16 vCPUs (Intel Xeon)."]}